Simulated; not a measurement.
{"formula": "CsIOF4", "space_group": "Pnma", "property": "band gap", "method": {"name": "HSE06, without phonons or spin–orbit coupling, but for the values that name the coupling", "program": "dft"}, "notes": ["The change that spin–orbit coupling makes to the gap is from HSE06 made self-consistent with it.", "Coordinates of k are in the reciprocal axes of the conventional cell."], "values": {"band_gap_eV": 6.64, "gap_type": "direct", "valence_top_at": "zone-boundary point k = (0, 0.5, 0.5)", "conduction_bottom_at": "zone-boundary point k = (0, 0.5, 0.5)", "least_direct_gap_eV": 6.64, "band_gap_with_spin_orbit_eV": 6.49, "least_direct_gap_with_spin_orbit_eV": 6.49}, "structure": {"cell": {"a": 6.166, "b": 6.057, "c": 15.399}, "sites": [["Cs", "4c", 0.2147, 0.25, 0.102], ["I", "4c", 0.2278, 0.25, 0.8378], ["O", "4c", 0.4877, 0.25, 0.6012], ["F", "8d", 0.098, 0.0162, 0.7613], ["F", "8d", 0.1529, 0.5207, 0.4159]], "relaxed_in": "r²SCAN", "starting_structure": "a measured one from the Crystallography Open Database"}, "ground_state": {"method": "r²SCAN", "program": "dft", "energy_above_hull_meV_per_atom": 0, "band_gap_eV": 5.65, "band_gap_with_spin_orbit_eV": 5.49, "magnetic_order": "none"}, "notes_on_the_results": {"on_the_method": {"known_error": "In our tests on 19 crystals other than halides to which it gave over 6 eV, HSE06 missed the measured gap, mostly an edge of absorption, by 0.65 eV on average, and was usually too narrow."}}, "run_times": {"this_property": ["HSE06 single point with band energies, 2 runs (28 atoms): 39 s (8 k-points, bands at 2 k-points) and 48 s (12 k-points, bands at 6 k-points) on 16 vCPUs (AMD EPYC).", "HSE06+SOC single point with band energies (28 atoms, 8 k-points, bands at 2 k-points): 2.6 min on 32 vCPUs (AMD EPYC).", "Together these used 1.8 vCPU-hours."]}}